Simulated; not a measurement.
{"formula": "Sc8CAs3Te4", "space_group": "R-3m", "property": "Bader charges", "method": {"name": "r²SCAN, with Bader's analysis of the density", "program": "our DFT code", "known_error": "In our tests on over 100 crystals, our DFT code's and VASP's mean charges of an element differed by 0.01 e in the median, and by about 0.3 e at most, in perchlorates, where our DFT code's match a calculation with all the electrons."}, "notes": ["Sites are numbered by element in the order of the structure's list, and are given only where an element's atoms differ by 0.05 e or more.", "A Bader charge is not an oxidation state: in a salt it's usually smaller, and in an alloy it also counts how the atoms share the space.", "Our own script averages the atoms' charges, and gives any maximum of the density on a bond between two like atoms of a non-metal or metalloid to those atoms.", "Electrons between the atoms, as in an electride, count as an atom's unless the density has a maximum there.", "The values leave out spin–orbit coupling."], "values": {"mean_charges_e": {"Sc": 1.63, "C": -2.34, "As": -1.84, "Te": -1.3}, "charges_of_unlike_sites_e": {"Te1": -1.22, "Te2": -1.32}, "mean_basin_volumes_Å3": {"Sc": 11.5, "C": 21.9, "As": 30.4, "Te": 36.1}}, "structure": {"cell": {"a": 7.8, "c": 19.876}, "sites": [["Sc", "6c", 0, 0, 0.262], ["Sc", "18h", 0.1509, 0.8491, 0.0664], ["C", "3a", 0, 0, 0], ["As", "9e", 0.5, 0, 0], ["Te", "3b", 0, 0, 0.5], ["Te", "9d", 0.5, 0, 0.5]], "relaxed_in": "r²SCAN", "starting_structure": "a calculated one from the Alexandria database"}, "ground_state": {"method": "r²SCAN", "program": "our DFT code", "energy_above_hull_meV_per_atom": 48, "magnetic_order": "none"}, "run_times": {"this_property": ["Our DFT code, r²SCAN single point with Bader charges (16 atoms, 9×9×9 k-mesh): 17 s on 16 vCPUs (AMD EPYC)."]}}